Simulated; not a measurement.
{"formula": "RbNpI4", "space_group": "P-1", "property": "relaxed structure and formation energy", "method": {"name": "r²SCAN+rVV10", "program": "dft", "known_error": "On compounds of Pa to Cm in our tests, with or without rVV10, it missed over 50 measured formation enthalpies by 0.07 to 0.08 eV per atom and 147 volumes by 2.2% on average. Its competing phases and elements may have used any of our builds."}, "notes": ["The values with spin–orbit coupling rest on a further run, with no atom moved and the spins started along c. All the others leave it out. With Pa to Cm we haven't tested the coupling's effect on the formation energy against measurement, and it can differ much between functionals and between programs.", "In our tests the cohesive energies of Th to Cm missed by up to 1 eV per atom.", "A label such as I1 counts that element's sites, in the structure's order.", "The formation energy is relative to bcc Rb, α-Np and solid I₂.", "Our list of phases has no other structure of this formula, so none was compared.", "A partly filled 5f shell has several states in r²SCAN, and a calculation can end in one that is up to 0.1 eV per atom above the lowest, with another gap and another ranking of the magnetic orders.", "The moments on neptunium are the spins alone, without the orbital moment, which opposes the spin and is usually as large or larger. The real moments on neptunium, and their order, may be quite different, or they may vanish.", "Neptunium has no stable isotope, so this crystal is radioactive.", "With spin–orbit coupling a gap in r²SCAN+rVV10 is usually too narrow, so it needn't be nearer the real one than the gap without.", "r²SCAN+rVV10 can choose the wrong magnetic order, or give one to a crystal that really has none."], "caution": "Some of these results are doubtful; see the notes after them.", "values": {"formation_energy_eV_per_atom": -1.459, "energy_above_hull_meV_per_atom": 87, "cohesive_energy_eV_per_atom": 3.39, "band_gap_eV": 1.66, "gap_is_direct": false, "least_direct_gap_eV": 1.78, "density_g_per_cm3": 4.8, "volume_Å3_per_atom": 47.82, "magnetic_order": "ferromagnetic", "kind_of_order_is_decided_in_this_method": false, "net_moment_μB_per_formula_unit": 4.0, "formation_energy_with_spin_orbit_eV_per_atom": -1.406, "band_gap_with_spin_orbit_eV": 1.44, "dimensions_of_bonding": 2, "is_polar": false, "nearest_neighbours_Å": {"Np–I": 3.05, "Rb–I": 3.54}, "neighbours": {"Rb": "6 I (4 at 3.54 and 2 at 3.78 Å) [RbI₆ octahedron, angles 74 to 106°]", "Np": "6 I (2 at 3.05, 2 at 3.18 and 2 at 3.19 Å) [NpI₆ octahedron, angles 85 to 95°]", "I1": "1 Np at 3.05 Å and 2 Rb at 3.54 Å", "I2": "2 Np at 3.18 and 3.19 Å (95° apart) and 1 Rb at 3.78 Å"}, "lowest_mixture_of_other_formulas": [{"formula": "Rb2NpI5", "space_group": "Pnma", "share_of_atoms": 0.667, "formation_energy_eV_per_atom": -1.606, "structure_is_from": "Alexandria"}, {"formula": "NpI3", "space_group": "Cmcm", "share_of_atoms": 0.333, "formation_energy_eV_per_atom": -1.425, "structure_is_from": "the Materials Project"}], "energy_above_that_mixture_meV_per_atom": 87}, "structure": {"cell": {"a": 4.683, "b": 8.33, "c": 8.59, "alpha": 106.4, "beta": 105.84, "gamma": 105.51}, "sites": [["Rb", "1a", 0, 0, 0], ["Np", "1g", 0, 0.5, 0.5], ["I", "2i", 0.2861, 0.9109, 0.656], ["I", "2i", 0.3735, 0.5067, 0.2412]], "relaxed_in": "r²SCAN+rVV10", "before_relaxation": {"source": "a calculated one from the Alexandria database", "space_group": "P-1", "cell": {"a": 4.743, "b": 9.017, "c": 9.069, "alpha": 110.46, "beta": 105.12, "gamma": 104.27}, "sites": [["Rb", "1a", 0, 0, 0], ["Np", "1g", 0, 0.5, 0.5], ["I", "2i", 0.2755, 0.8895, 0.6539], ["I", "2i", 0.3722, 0.4896, 0.2535]]}}, "notes_on_the_results": {"notes": ["DFT reaches this structure both by itself and after a learned potential has taken the relaxation's first steps. No distortion of lower symmetry was looked for, except any that an order of spins or orbitals brings, so the crystal may be unstable against one.", "The hull is built from a list of measured and predicted phases of these elements, in the same method. Most of those were relaxed by a learned potential and then loosely by DFT, which in a few left the potential's cell as it was. Where a further search of such a phase's structure and magnetic order ended lower and lowers the hull, that result counts.", "Through its 6 I, Np shares edges with 2 Np. That count leaves out Rb.", "The strongest bonds, judged by their lengths, form layers, and the shortest contact between those is I–I at 4.12 Å.", "The magnetic order is undecided, since the lowest states are too close to rank with confidence.", "The gap depends on the order: in r²SCAN+rVV10 and on the same k-points, another state, with opposed spins and no net moment, has a gap that is 0.05 eV wider.", "The band gap is indirect, from Γ to the zone-boundary point k = (0.5, −0.5, 0). Both edges of the gap belong to the majority spin. The least direct gap within one spin lies at a point near k = (0.08, −0.07, 0.39). r²SCAN puts the filled 5f levels of neptunium too high and the empty ones too low, so the real gap may be much wider than r²SCAN's, as it was by 1.5 to 2 eV in our tests of three dioxides. Here k is in the reciprocal axes of the conventional cell."]}, "run_times": {"relaxation_and_ground_state": ["The learned potential PET-OMat, first guess at the structure, which DFT may not use (6 atoms): 7 s on 4 vCPUs (Intel Xeon).", "r²SCAN+rVV10 single point, 6 runs (6 atoms, spin-polarised): from 48 s (48 k-points, light settings) to 15 min (36 k-points) on 4 vCPUs (Intel Xeon), summing to 33 min.", "r²SCAN+rVV10 single point, 21 runs (spin-polarised, light settings): from 15 s (6 atoms, 72 k-points) to 1.8 min (24 atoms, 18 k-points) on 16 vCPUs, summing to 14 min.", "r²SCAN+rVV10 relaxation, with its SCF unconverged, 2 runs (6 atoms, spin-polarised): 1.7 min (36 k-points) and 2.2 min (24 k-points) on 16 vCPUs (Intel Xeon).", "r²SCAN+rVV10 relaxation, 7 runs (spin-polarised): from 1.9 min (6 atoms, 36 k-points, 2 steps) to 11 min (6 atoms, 36 k-points, 20 steps) on 16 vCPUs, summing to 48 min.", "r²SCAN+rVV10 single point with band energies, 3 runs (6 atoms, 168 k-points, spin-polarised): from 3.5 min (bands at 155 k-points) to 5.2 min (bands at 83 k-points) on 16 vCPUs (Intel Xeon), summing to 14 min.", "r²SCAN+rVV10 single point with band energies (6 atoms, 36 k-points, bands at 17 k-points, spin-polarised): 7.0 min on 4 vCPUs (Intel Xeon).", "r²SCAN+rVV10+SOC single point with band energies, 2 runs (6 atoms, 36 k-points): 7.1 min (bands at 17 k-points) and 11 min (with a search for the band edges over many further k-points) on 16 vCPUs (Intel Xeon).", "Together these used 29 vCPU-hours."]}}